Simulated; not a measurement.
{"formula": "GdCuAs2", "space_group": "P4/nmm", "property": "plasma frequency and Fermi velocity", "method": {"name": "r²SCAN", "program": "The DFT code and BoltzTraP2 26.3.1", "known_error": "In our tests on 28 metals, its plasma frequencies missed the measured ones by 13% in the median and were mostly too high, most of all in the magnets Fe and FeSn, at 1.7 and 2.6 times the measured."}, "notes": ["BoltzTraP2 interpolated the bands from 8330 irreducible k-points. The sums over the Fermi surface are at 300 K, without spin–orbit coupling. The plasma frequency is Drude's, unscreened. All electrons are taken to have one mean free path λ, which isn't calculated. Correlations that make electrons heavier are left out.", "These are the figures of the magnetic order that is given, and can change much with that order.", "The remaining notes are on the crystal's structure and ground state.", "r²SCAN can choose the wrong magnetic order in a metal."], "values": {"plasma_frequency_eV": 5.19, "rms_fermi_velocity_1e5_m_per_s": 10.3, "resistivity_times_mean_free_path_1e-16_ohm_m2": 20.9, "lowest_plasma_frequency_eV": 0.74, "highest_plasma_frequency_eV": 6.33, "resistivity_times_mean_free_path_along_best_axis_1e-16_ohm_m2": 14.0, "resistivity_times_mean_free_path_along_worst_axis_1e-16_ohm_m2": 753}, "structure": {"origin_choice": 2, "cell": {"a": 3.904, "c": 9.984}, "sites": [["Gd", "2c", 0.25, 0.25, 0.2632], ["Cu", "2a", 0.75, 0.25, 0], ["As", "2b", 0.75, 0.25, 0.5], ["As", "2c", 0.25, 0.25, 0.8455]], "relaxed_in": "r²SCAN", "starting_structure": "a calculated one from the Materials Project"}, "ground_state": {"method": "r²SCAN", "program": "dft", "energy_above_hull_meV_per_atom": 0, "magnetic_order": "antiferromagnetic"}, "notes_on_the_results": {"notes": ["The plasma frequency is 6.33 eV in the ab plane and 0.74 along c, with a root mean square of 5.19. On their own k-mesh, these sums have 0.19 states per eV and atom at the Fermi level.", "The resistivity times λ is 14.0 × 10⁻¹⁶ Ω m² in the ab plane and 753 along c, with a harmonic mean of 20.9."]}, "run_times": {"this_property": ["r²SCAN single point with band energies, 47 runs (16 atoms, 324 k-points, spin-polarised): from 21 s (bands at 44 k-points) to 1.9 min (bands at 320 k-points) on 16 vCPUs (AMD EPYC), summing to 49 min.", "BoltzTraP2, band interpolation and Boltzmann transport, 6 runs (16 atoms, 16 bands): from 13 s (84 irreducible k-points) to 2.1 min (3,125 irreducible k-points) on 4 vCPUs (AMD EPYC), summing to 3.4 min.", "BoltzTraP2, band interpolation and Boltzmann transport (16 atoms, 16 bands, 8,330 irreducible k-points): 5.6 min on 32 vCPUs (Intel Xeon).", "Together these used 16 vCPU-hours."]}}